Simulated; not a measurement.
{"formula": "Ba2RhGa7", "space_group": "P-4m2", "property": "plasma frequency and Fermi velocity", "method": {"name": "r²SCAN", "program": "The DFT code and BoltzTraP2 26.3.1", "known_error": "In our tests on 28 metals, its plasma frequencies missed the measured ones by 13% in the median and were mostly too high, most of all in the magnets Fe and FeSn, at 1.7 and 2.6 times the measured."}, "notes": ["BoltzTraP2 interpolated the bands from 3969 irreducible k-points. The sums over the Fermi surface are at 300 K, without spin–orbit coupling. The plasma frequency is Drude's, unscreened. All electrons are taken to have one mean free path λ, which isn't calculated. Correlations that make electrons heavier are left out."], "values": {"plasma_frequency_eV": 3.65, "rms_fermi_velocity_1e5_m_per_s": 5.97, "resistivity_times_mean_free_path_1e-16_ohm_m2": 23.9, "lowest_plasma_frequency_eV": 2.68, "highest_plasma_frequency_eV": 4.05, "resistivity_times_mean_free_path_along_best_axis_1e-16_ohm_m2": 20.0, "resistivity_times_mean_free_path_along_worst_axis_1e-16_ohm_m2": 39.0}, "structure": {"cell": {"a": 4.532, "c": 10.603}, "sites": [["Ba", "2g", 0, 0.5, 0.2448], ["Rh", "1a", 0, 0, 0], ["Ga", "1b", 0.5, 0.5, 0], ["Ga", "1c", 0.5, 0.5, 0.5], ["Ga", "1d", 0, 0, 0.5], ["Ga", "2g", 0, 0.5, 0.6324], ["Ga", "2g", 0, 0.5, 0.887]], "relaxed_in": "r²SCAN", "starting_structure": "a calculated one from the Alexandria database"}, "ground_state": {"method": "r²SCAN", "program": "dft", "energy_above_hull_meV_per_atom": 69, "magnetic_order": "none"}, "notes_on_the_results": {"notes": ["The plasma frequency is 4.05 eV in the ab plane and 2.68 along c, with a root mean square of 3.65. On their own k-mesh, these sums have 0.31 states per eV and atom at the Fermi level.", "The resistivity times λ is 20.0 × 10⁻¹⁶ Ω m² in the ab plane and 39.0 along c, with a harmonic mean of 23.9."]}, "run_times": {"this_property": ["r²SCAN single point with band energies (10 atoms, 196 k-points, bands at 42 k-points): 26 s on 4 vCPUs (Intel Xeon).", "r²SCAN single point with band energies, 11 runs (10 atoms, 196 k-points): from 16 s (bands at 105 k-points) to 80 s (bands at 1,507 k-points) on 16 vCPUs (AMD EPYC), summing to 7.0 min.", "BoltzTraP2, band interpolation and Boltzmann transport, 5 runs (10 atoms, 5 bands): from 3 s (42 irreducible k-points) to 19 s (1,507 irreducible k-points) on 4 vCPUs (AMD EPYC), summing to 36 s.", "BoltzTraP2, band interpolation and Boltzmann transport (10 atoms, 5 bands, 3,969 irreducible k-points): 72 s on 32 vCPUs (AMD EPYC).", "Together these used 2.6 vCPU-hours."]}}